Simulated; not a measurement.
{"formula": "Ca2BiTaO6", "space_group": "Cmc2_1", "property": "band gap", "method": {"name": "HSE06, without phonons or spin–orbit coupling, but for the values that name the coupling", "program": "dft"}, "notes": ["The change that spin–orbit coupling makes to the gap is from HSE06 made self-consistent with it.", "Coordinates of k are in the reciprocal axes of the conventional cell."], "structure": {"cell": {"a": 9.001, "b": 12.147, "c": 5.649}, "sites": [["Ca", "8b", 0.197, 0.1042, 0], ["Bi", "4a", 0, 0.4129, 0.0173], ["Ta", "4a", 0, 0.1863, 0.4616], ["O", "4a", 0, 0.0502, 0.3127], ["O", "4a", 0, 0.1843, 0.7918], ["O", "8b", 0.1518, 0.4943, 0.7554], ["O", "8b", 0.1644, 0.2534, 0.3316]], "relaxed_in": "r²SCAN", "starting_structure": "a calculated one from the Open Quantum Materials Database"}, "values": {"band_gap_eV": 4.34, "gap_type": "indirect", "valence_top_at": "zone-boundary point k = (0, 1, 0)", "conduction_bottom_at": "zone-boundary point k = (0.5, 0.5, 0)", "least_direct_gap_eV": 4.37, "least_direct_gap_at": "zone-boundary point k = (0.5, 0.5, 0)", "band_gap_with_spin_orbit_eV": 3.93, "gap_type_with_spin_orbit": "indirect, but nearly direct", "least_direct_gap_with_spin_orbit_eV": 3.95}, "ground_state": {"method": "r²SCAN", "program": "dft", "energy_above_hull_meV_per_atom": 69, "band_gap_eV": 3.65, "band_gap_with_spin_orbit_eV": 3.24, "magnetic_order": "none"}, "notes_on_the_results": {"on_the_method": {"known_error": "In our tests on 35 oxides of early transition metals to which it gave over 4 eV, HSE06's gap was always wider than the measured one, mostly an edge of absorption, by 1.0 eV on average."}}, "run_times": {"this_property": ["HSE06 single point (20 atoms, 16 k-points): 21 s on 16 vCPUs (AMD EPYC).", "HSE06 single point with band energies (20 atoms, 3×3×3 k-mesh, bands at 3 k-points): 49 s on 16 vCPUs (AMD EPYC).", "HSE06+SOC single point with band energies (20 atoms, 3×3×3 k-mesh, bands at 3 k-points): 2.8 min on 32 vCPUs (AMD EPYC).", "Together these used 1.8 vCPU-hours."]}}